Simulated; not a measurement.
{"formula": "Pr3Ga3Ge2O10S3", "space_group": "P-62c", "property": "relaxed structure and ground state", "method": {"name": "vdW-DF2", "program": "VASP 6.6.1", "in_general": "The crystal is relaxed with density functional theory in VASP, a plane-wave PAW code, using vdW-DF2, a nonlocal van der Waals functional, with spin. DFT starts from a learned potential's guess (PET-MAD or PET-OMat) where that lies near the starting structure, and from the starting structure too where the guess goes far. A few collinear magnetic orders are tried wherever a moment survives, and the relaxation keeps the starting symmetry unless such an order lowers it. All this is at 0 K, for perfectly ordered crystals, without zero-point energy, spin–orbit coupling or a Hubbard U. VASP gives the energies, forces and stresses, and our own optimiser moves the atoms and the cell, with the stress corrected for the finite cutoff.", "caveats": ["Holding 4f in the core can leave false steps in formation energy against La and Lu, which keep it in the valence. We haven't measured them in vdW-DF2. A frozen 4f shell overstates the lanthanides' contraction. In our r²SCAN tests against measured cells, insulators' volumes were typically 2% too large with Pr or Nd and 1 to 2% too small with Dy to Tm, against 0.5% too large with Y, La or Lu.", "Pr's filled 4f level can really lie above the anions' bands, and narrow the gap greatly. Pr₂O₃'s measured optical gap is 3.9 eV (quoted by Boust et al., arXiv:2110.00400), while in our test HSE06 gave 5.3 with that shell frozen.", "The starting structure is from Yan et al., Dalton Transactions, 2025, doi:10.1039/d5dt01100k, with one misprinted coordinate corrected.", "Our PAW files hold the 4f electrons of Pr in the core, as those of a trivalent ion, so its 4f moments and levels are left out unless a method treats that shell by name."]}, "notes": ["Pr is calculated as trivalent, with its 4f electrons held in the core, so their moment and levels are left out."], "structure": {"cell": {"a": 10.389, "c": 7.583}, "sites": [["Pr", "6h", 0.0291, 0.3874, 0.25], ["Ga", "6g", 0.8109, 0, 0], ["Ge", "4f", "1/3", "2/3", 0.006], ["O", "2c", "1/3", "2/3", 0.25], ["O", "6g", 0.1792, 0, 0], ["O", "12i", 0.1584, 0.5051, 0.5362], ["S", "6h", 0.0216, 0.6947, 0.25]], "relaxed_in": "vdW-DF2", "starting_structure": "a measured one, from a paper's table", "before_relaxation": {"space_group": "P-62c", "cell": {"a": 10.092, "c": 7.425}, "sites": [["Pr", "6h", 0.0239, 0.3814, 0.25], ["Ga", "6g", 0.8094, 0, 0], ["Ge", "4f", "1/3", "2/3", 0.0114], ["O", "2c", "1/3", "2/3", 0.25], ["O", "6g", 0.1764, 0, 0], ["O", "12i", 0.16, 0.5033, 0.5342], ["S", "6h", 0.0163, 0.6903, 0.25]]}}, "values": {"volume_Å3_per_atom": 16.87, "density_g_per_cm3": 4.84, "formation_energy_eV_per_atom": -2.281, "band_gap_eV": 2.61, "magnetic_order_without_4f_moments": "none"}, "notes_on_the_results": {"notes": ["Relaxed Pr₃Ga₃Ge₂O₁₀S₃: space group P-62c, 42 atoms in the primitive cell, 16.87 Å³ per atom, 4.84 g/cm³", "Neighbours: Pr has 7 O at 2.40 to 3.04 Å and 2 S at 3.23 Å. Ga has 2 O at 1.91 Å (115° apart) and 2 S at 2.32 Å [GaO₂S₂ tetrahedron, angles 104 to 115°]. Ge has 4 O (3 at 1.78 and 1 at 1.85 Å) [GeO₄, with angles of 100 and 117°]. O1 has 2 Ge at 1.85 Å (180° apart) and 3 Pr at 3.04 Å. O2 has 2 Ga at 1.91 Å (125° apart) and 2 Pr at 2.78 Å. O3 has 1 Ge at 1.78 Å and 2 Pr at 2.40 and 2.52 Å. S has 2 Ga at 2.32 Å (110° apart) and 2 Pr at 3.23 Å. The shortest Ga–Ga distance is 3.40 Å, Pr–Ge 3.56 Å, Ge–Ge 3.70 Å, Pr–Ga 3.74 Å and Pr–Pr 3.83 Å.", "Formation energy: −2.281 eV per atom, from double hcp Pr (space group P6_3/mmc), α-Ga (space group Cmce), Ge (space group Fd-3m), O₂ molecules and orthorhombic S₈ (space group Fddd).", "Holding 4f in the core can leave false steps in formation energy against La and Lu, which keep it in the valence. We haven't measured them in vdW-DF2. A frozen 4f shell overstates the lanthanides' contraction. In our r²SCAN tests against measured cells, insulators' volumes were typically 2% too large with Pr or Nd and 1 to 2% too small with Dy to Tm, against 0.5% too large with Y, La or Lu. Pr's filled 4f level can really lie above the anions' bands, and narrow the gap greatly. Pr₂O₃'s measured optical gap is 3.9 eV (quoted by Boust et al., arXiv:2110.00400), while in our test HSE06 gave 5.3 with that shell frozen.", "Magnetism: no moments survive from a start with parallel spins. Pr's 4f moment is left out, since its 4f electrons are held in the core.", "Band gap (vdW-DF2): 2.61 eV. Whether it is direct is left open, since the calculated cell is nearly 2 copies of a smaller one, whose bands it folds together."]}, "run_times": {"this_calculation": ["The learned potential PET-OMat, first guess at the structure, which DFT may not use (42 atoms): 14 s on 4 vCPUs (AMD EPYC).", "VASP, vdW-DF2 single point, 2 runs (42 atoms): 4.9 min (12 k-points, spin-polarised, light settings) and 13 min (36 k-points) on 32 vCPUs.", "The learned potential PET-OMat, finite-difference Hessian to precondition DFT's relaxation (42 atoms): 9 s on 4 vCPUs (AMD EPYC).", "VASP, vdW-DF2 relaxation (42 atoms, 12 k-points, 3 steps): 13 min on 32 vCPUs (AMD EPYC).", "VASP, vdW-DF2 single point with band energies (42 atoms, 3×3×3 k-mesh, bands at 45 k-points): 22 min on 32 vCPUs (AMD EPYC).", "Together these used 28 vCPU-hours."]}}